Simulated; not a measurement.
{"formula": "Sr3InGa", "space_group": "Cmcm", "property": "orbital make-up of the electronic states", "method": {"name": "r²SCAN, with Löwdin's projections of the states", "program": "our DFT code", "known_error": "In our tests on 61 crystals, our DFT code and VASP agreed within 0.05 eV on a centre and 1 point on a share nine times in ten, but another choice of orbitals often changes a share by 10 to 60% of itself, and typically moves a centre by 0.1 eV, or by 0.3 for an early metal's d and 0.7 for a metal's p."}, "notes": ["Our DFT code projects the states on free atoms' orbitals, made orthogonal by Löwdin's method, and our own script averages over energy, so counts and shares are approximate."], "caution": "The crystal's structure or ground state is in some doubt; see the notes after the results.", "structure": {"cell": {"a": 5.667, "b": 22.771, "c": 5.64}, "sites": [["Sr", "4c", 0, 0.0774, 0.25], ["Sr", "4c", 0, 0.25, 0.25], ["Sr", "4c", 0, 0.4229, 0.25], ["In", "4c", 0, 0.6605, 0.25], ["Ga", "4c", 0, 0.8411, 0.25]], "relaxed_in": "r²SCAN", "starting_structure": "a calculated one from the Alexandria database"}, "values": {"filled_shells": null, "shares_at_the_fermi_level_percent": null}, "ground_state": {"method": "r²SCAN", "program": "our DFT code", "energy_above_hull_meV_per_atom": 76, "magnetic_order": "antiferromagnetic"}, "notes_on_the_results": {"notes": ["A run for this analysis departs from the ground state's: a moment differs by 0.25 μB. So one of the two isn't converged, or they are in different states. For that reason its figures, which follow, don't count as the crystal's values. Filled states per atom, of the shells that this analysis covers, with their centre, and in brackets their mean energies around the 10% and the 90% mark: In 5s, 1.7 electrons at −5.21 eV (−6.15 to −2.96); In 5p, 2.9 electrons at −1.16 eV (−2.80 to −0.27); Ga 4s, 1.7 electrons at −5.68 eV (−6.43 to −3.13); Ga 4p, 2.8 electrons at −1.14 eV (−2.79 to −0.27). Energies are from the Fermi level, and states are counted down to −17 eV. A shell may have gaps between its marks, and a little weight in a distant band can pull either one far out.", "A run for this analysis departs from the ground state's: a moment differs by 0.25 μB. So one of the two isn't converged, or they are in different states. For that reason its figures, which follow, don't count as the crystal's values. States at the Fermi level, per eV and per atom of each element: Sr 4d 0.272, In 5s 0.021, In 5p 0.366, Ga 4s 0.026 and Ga 4p 0.370. So the states there are 46% Sr 4d, 1% In 5s, 21% In 5p, 1% Ga 4s, 21% Ga 4p and 10% in other orbitals. The d shell of Sr is wide enough to take in part of its neighbours' states, so its share can be too high. All the states, of both spins, per eV and atom: 0.356 at the Fermi level. Below it they average 0.671 over 0.3 eV and 0.748 over 1.5 eV, and above it 0.641 and 0.733. Averaged over about 0.1 eV, the curve that gives those means has 0.586 at its own Fermi level, so the figures at the Fermi level depend much on how the states are smeared and sampled. Within 1.5 eV of the Fermi level, and averaged over about 0.1 eV, that density is highest (1.07) at −1.05 eV, and stays above half of that from −1.88 to +0.62 eV, which reaches beyond those 1.5 eV. It is lowest (0.51) at +0.70 eV.", "The remaining notes are on the crystal's structure and ground state.", "DFT often gives a metal weak moments that the real one lacks, so this one's may not be real."]}, "run_times": {"this_property": ["Our DFT code, r²SCAN single point with density of states, 8 runs (20 atoms, 432-point k-mesh for the density of states, spin-polarised): from 5.8 min (126 k-points) to 18 min (300 k-points) on 16 vCPUs (AMD EPYC), summing to 82 min.", "Of these, the runs added for the analysis of the shells (methods run: r²SCAN) used 11 vCPU-hours.", "Of these, the runs added for the analysis of the Fermi level (methods run: r²SCAN) used 11 vCPU-hours.", "A calculation may also rest on runs that weren't added for it."]}}